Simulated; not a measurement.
{"formula": "MnAl2Te4", "space_group": "Fd-3m", "property": "magnetic ordering temperature, exchange couplings and magnons", "method": {"name": "r²SCAN+rVV10 fit to collinear orders' energies, with a classical Monte Carlo", "program": "The DFT code and UppASD 6.0.2", "known_error": "On insulators in our tests, it came within a quarter of the measured ordering temperature for 8 of 17, and was mostly too high."}, "notes": ["These values belong to the calculated collinear order, which may well not be the real one, and another order would have others.", "The couplings are from the energies of collinear orders, with the relaxed crystal held. 8 runs were made, in cells of up to 28 atoms. The k-meshes have 36 to 64 points.", "The Curie–Weiss temperature is much rougher than an ordering temperature, and can have the wrong sign where couplings compete.", "A coupling's neighbours are the number of such pairs that an atom of its first site has, on average.", "With the same couplings, quantum spins S would have mean-field and Curie–Weiss temperatures (S + 1)/S times as large as these classical ones.", "For Cr, Mn, Fe and Ni, r²SCAN's couplings are about 1.2 to 2.2 times too strong (judging by Alaei et al., arXiv:2504.15764). Classical spins order too low, which partly hides that in the temperature.", "The values leave out spin–orbit coupling.", "The remaining notes are on the crystal's structure and ground state.", "Without a U, the gap in r²SCAN+rVV10 of a compound with moments on an open d shell can be several times too narrow.", "r²SCAN+rVV10 can choose the wrong magnetic order, or give one to a crystal that really has none."], "caution": "Some of these results are doubtful; see the notes after them.", "structure": {"origin_choice": 2, "cell": {"a": 11.609}, "sites": [["Mn", "8a", 0.125, 0.125, 0.125], ["Al", "16d", 0.5, 0.5, 0.5], ["Te", "32e", 0.2593, 0.2593, 0.2593]], "relaxed_in": "r²SCAN+rVV10", "starting_structure": "a guess, made by putting other elements into another crystal's structure, and relaxing or resizing it with learned potentials"}, "values": {"neel_temperature_K": null, "mean_field_temperature_K": null, "curie_weiss_temperature_K": -142, "model_keeps_the_order": null, "magnon_bandwidth_meV": null, "mean_spins_with_what_they_induce_μB": {"Mn": 5.0}, "chief_couplings": [{"pair": "Mn–Mn", "distance_Å": 5.03, "neighbours": 4, "spins": "half opposed", "J_meV": -1.99}, {"pair": "Mn–Mn", "distance_Å": 8.21, "neighbours": 12, "spins": "67% opposed", "J_meV": -2.4}]}, "ground_state": {"method": "r²SCAN+rVV10", "program": "dft", "energy_above_hull_meV_per_atom": 61, "magnetic_order": "antiferromagnetic"}, "notes_on_the_results": {"notes": ["They are fitted to E = −Σ J e·e over pairs of unit vectors, so a positive J favours parallel spins. There are 2 couplings, out to 8.2 Å, which take in those of longer bonds. The fit misses the energies by 0.11 meV per spin, where those energies span 23 meV per spin.", "All of one atom's couplings add up to: Mn +9.59 meV. In such a sum each counts as positive where it favours this order. In the model, parallel spins lie 23 meV per spin above this order, with the structure held.", "Cooled in UppASD, the model ends in a spiral or canted state, 0.21 meV per spin below this order. That gain is 4.1% of the cooled state's energy. In that state the Mn–Mn pairs at 8.21 Å that are opposed in this order have a mean cosine of −0.43, and the Mn–Mn pairs at 8.21 Å that are parallel in this order have a mean cosine of −0.10. The gain is under twice what the fit misses its own energies by, so it doesn't show which state is really lower.", "In a classical Monte Carlo (UppASD) the cooled state orders at 9.8 K, against 39 K in mean field. Since that state isn't the collinear order that was calculated, neither of its temperatures is given as a value. In two directions or three the order has next to no stiffness against a slow twist, since its couplings are weak there, or cancel. The Monte Carlo's figure then rests on what little holds the order together, and on the shape of the sample that was simulated, so it isn't given as a value. Whether and where the real crystal orders would also depend on quantum fluctuations and on the anisotropy, which is left out.", "The remaining notes are on the crystal's structure and ground state.", "The crystal lies 61 meV per atom above another structure of this formula, one built by analogy with a form of MnIn₂Te₄, in space group I-4.", "Another structure of this formula, one from the Materials Project in space group I-42m, lies 51 meV per atom below the crystal."]}, "run_times": {"this_property": ["r²SCAN+rVV10 single point, 6 runs (28 atoms, 36 k-points, spin-polarised): 6 to 25 s each on 16 vCPUs, summing to 85 s.", "r²SCAN+rVV10 single point, 2 runs (14 atoms, 4×4×4 k-mesh, spin-polarised): 27 to 50 s each on 4 vCPUs (Intel Xeon).", "UppASD, classical Heisenberg Monte Carlo temperature scan with the model's ground state (4 spins and 32 couplings per cell, supercells of some thousands of spins): 1.8 min on 16 vCPUs (AMD EPYC).", "Together these used 57 vCPU-minutes."]}}